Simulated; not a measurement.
{"formula": "Ca3SiO5", "space_group": "R3m", "property": "dielectric response", "method": {"name": "r²SCAN perturbation theory, at 0 K", "program": "dft", "known_error": "In our tests against measurements, in r²SCAN, electronic permittivities of main-group and closed-shell compounds were typically 4% too high (65 crystals)."}, "notes": ["The indices and the reflectance, at normal incidence, hold well below the gap and above the vibrations, and the polarisability is by Clausius and Mossotti's relation. A single permittivity is a mean over directions, and the single index and the reflectance follow from the mean electronic permittivity. The principal indices are listed lowest first, and the birefringence is their spread.", "Tensors have x along a and y in the plane of a and b, and a Born tensor is that of the atom at its site's listed position, with a row for each direction of the field. An element's sites are numbered in the structure's order.", "The listed frequencies are harmonic, at Γ and transverse, with each degenerate set given once, and a negative one is imaginary. Stability away from Γ wasn't calculated.", "The remaining notes are on the crystal's structure and ground state.", "A crystal with this formula and space group has been made, but this one began from another, predicted structure, and needn't have the same arrangement of atoms.", "The gap in r²SCAN is typically 20 to 30% too narrow, by our tests."], "structure": {"cell": {"a": 7.098, "c": 25.669}, "sites": [["Ca", "9b", 0.1509, 0.8491, 0], ["Ca", "9b", 0.1728, 0.8272, 0.7697], ["Ca", "9b", 0.1739, 0.8261, 0.5475], ["Si", "3a", 0, 0, 0.2243], ["Si", "3a", 0, 0, 0.44], ["Si", "3a", 0, 0, 0.6598], ["O", "3a", 0, 0, 0.0568], ["O", "3a", 0, 0, 0.2891], ["O", "3a", 0, 0, 0.5028], ["O", "3a", 0, 0, 0.5968], ["O", "3a", 0, 0, 0.8099], ["O", "3a", 0, 0, 0.938], ["O", "9b", 0.1249, 0.8751, 0.6805], ["O", "9b", 0.2081, 0.7919, 0.0865], ["O", "9b", 0.2084, 0.7916, 0.8685]], "relaxed_in": "r²SCAN", "starting_structure": "a calculated one from the Materials Project"}, "values": {"static_permittivity": null, "electronic_permittivity": 3.03, "ionic_permittivity": null, "refractive_index": 1.74, "principal_refractive_indices": [1.738, 1.742, 1.742], "birefringence": 0.004, "reflectance_below_the_gap": 0.073, "electronic_polarisability_Å3_per_formula_unit": 12.0, "static_permittivity_tensor": null, "electronic_permittivity_tensor": [[3.04, 0, 0], [0, 3.04, 0], [0, 0, 3.02]], "born_charges_e": [{"site": "Ca1", "mean": 2.32, "tensor": [[2.32, -0.03, 0], [-0.03, 2.28, 0], [-0.09, 0.05, 2.35]]}, {"site": "Ca2", "mean": 2.32, "tensor": [[2.33, -0.08, -0.28], [-0.08, 2.24, 0.16], [-0.25, 0.14, 2.38]]}, {"site": "Ca3", "mean": 2.37, "tensor": [[2.53, -0.15, 0.03], [-0.15, 2.37, -0.02], [0.05, -0.03, 2.21]]}, {"site": "Si1", "mean": 2.99, "tensor": [[3.01, 0, 0], [0, 3.01, 0], [0, 0, 2.95]]}, {"site": "Si2", "mean": 2.99, "tensor": [[3.06, 0, 0], [0, 3.06, 0], [0, 0, 2.83]]}, {"site": "Si3", "mean": 3.01, "tensor": [[3.07, 0, 0], [0, 3.07, 0], [0, 0, 2.91]]}, {"site": "O1", "mean": -2.26, "tensor": [[-2.26, 0, 0], [0, -2.26, 0], [0, 0, -2.27]]}, {"site": "O2", "mean": -1.95, "tensor": [[-1.69, 0, 0], [0, -1.69, 0], [0, 0, -2.48]]}, {"site": "O3", "mean": -1.95, "tensor": [[-1.73, 0, 0], [0, -1.73, 0], [0, 0, -2.37]]}, {"site": "O4", "mean": -1.91, "tensor": [[-1.68, 0, 0], [0, -1.68, 0], [0, 0, -2.38]]}, {"site": "O5", "mean": -2.21}, {"site": "O6", "mean": -2.19, "tensor": [[-2.05, 0, 0], [0, -2.05, 0], [0, 0, -2.46]]}, {"site": "O7", "mean": -1.95, "tensor": [[-2.34, 0.48, -0.22], [0.48, -1.79, 0.13], [-0.26, 0.15, -1.73]]}, {"site": "O8", "mean": -1.93, "tensor": [[-2.29, 0.38, -0.32], [0.38, -1.85, 0.19], [-0.29, 0.17, -1.67]]}, {"site": "O9", "mean": -1.95, "tensor": [[-2.31, 0.41, -0.22], [0.41, -1.83, 0.13], [-0.23, 0.13, -1.72]]}], "infrared_active_frequencies_cm-1": [-58, 87, 141, 147, 158, 159, 168, 182, 185, 198, 205, 223, 233, 241, 251, 260, 272, 282, 284, 295, 302, 303, 317, 337, 338, 374, 375, 397, 426, 427, 453, 499, 513, 535, 537, 542, 546, 806, 878, 884, 893, 899, 939, 940, 960, 1025], "permittivity_that_each_adds": null, "other_optical_frequencies_cm-1": [-38, 116, 170, 252, 277, 291], "highest_polar_longitudinal_frequency_cm-1": 1025}, "measured": ["Measured: refractive index 1.718 (hatrurite, at 589 nm, along c).", "Measured: refractive index 1.723 (hatrurite, at 589 nm, in the basal plane).", "Measured: size of the birefringence 0.006 (hatrurite, at 589 nm, approximate value, natural mineral)."], "ground_state": {"method": "r²SCAN", "program": "dft", "energy_above_hull_meV_per_atom": 64, "magnetic_order": "none"}, "notes_on_the_results": {"notes": ["The static permittivity is too unsure to count as a result. A vibration at Γ is imaginary, at 58i cm⁻¹, so in r²SCAN the crystal would distort, unless zero-point motion or heat holds it. The ions' response holds only at a minimum. Moving the atoms along the vibration at 58i cm⁻¹ would lower the space group to Cm, or further, depending on how its components are combined. From the electrons and the real vibrations alone, the static permittivity would be 10.2 in the plane of a and b and 13.3 along c, with a mean of 11.2.", "The lowest optical vibration's kinetic energy is 62% O and 37% Ca, and the highest one's 64% O and 36% Si.", "By site, the lowest vibration's kinetic energy is 18% Ca2, 17% O7, 16% O8, 12% O4, 11% Ca1 and 10% O3.", "The remaining notes are on the crystal's structure and ground state.", "Another structure of this formula, one from the Materials Project in space group P-1, lies 49 meV per atom below the crystal."]}, "run_times": {"this_property": ["r²SCAN DFPT Γ-point phonons, permittivity and Born charges with their ground state (27 atoms, 25 k-points, further k-points of its own for the field's response): 39 s on 16 vCPUs (AMD EPYC)."]}}